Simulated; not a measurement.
{"formula": "HoCd2", "space_group": "P6/mmm", "property": "electric field gradients and quadrupole couplings", "method": {"name": "r²SCAN", "program": "our DFT code", "known_error": "In our tests on 74 crystals, 83 quadrupole couplings of various elements lay typically 10% from the measured ones, and within 25% four times in five, though small ones can be far off."}, "notes": ["The gradients are for atoms at rest. Vzz is the tensor's principal value of largest size.", "In our tests on five metals of lanthanides with 4f in the core, each relaxed in both codes, our DFT code's and VASP's gradients at atoms other than the lanthanide and Pt differed by up to a quarter, and small ones and their asymmetries by more.", "The remaining notes are on the crystal's structure and ground state.", "Ho is calculated as trivalent, with its 4f electrons held in the core, so their moment and levels are left out. Its PAW file is pslibrary's, regenerated with an added f projector that was set by agreement with VASP."], "caution": "The crystal's structure or ground state is in some doubt; see the notes after the results.", "values": {"sites": {"Ho": {"Vzz_1e21_V_per_m2": null}, "Cd": {"Vzz_1e21_V_per_m2": 13.4, "asymmetry": 0.0, "Vzz_axis": "along c"}}}, "structure": {"cell": {"a": 4.887, "c": 3.447}, "sites": [["Ho", "1a", 0, 0, 0], ["Cd", "2d", "1/3", "2/3", 0.5]], "relaxed_in": "r²SCAN", "starting_structure": "a calculated one from the Materials Project"}, "ground_state": {"method": "r²SCAN", "program": "our DFT code", "energy_above_hull_meV_per_atom": 0, "magnetic_order_without_4f_moments": "none"}, "notes_on_the_results": {"notes": ["In 10²¹ V/m², Vzz comes out as −6.72 (asymmetry 0.00) at Ho. That isn't given as a value, since the 4f electrons are frozen as a round shell, which leaves out their own gradient.", "The remaining notes are on the crystal's structure and ground state.", "Learned potentials relaxed some other structures of this formula and put them higher, and DFT didn't calculate them, so one may still be lower."]}, "run_times": {"this_property": ["Our DFT code, r²SCAN single point with electric field gradients (3 atoms, 16,928 k-points): 14 s on 16 vCPUs (AMD EPYC).", "Our DFT code, r²SCAN single point with electric field gradients (3 atoms, 6,936 k-points): 19 s on 4 vCPUs (AMD EPYC).", "Together these used 5.0 vCPU-minutes."]}}